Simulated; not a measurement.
{"formula": "Ta3RhIr2", "space_group": "P4/mmm", "property": "Mössbauer parameters", "of": {"nucleus": "193Ir"}, "method": {"name": "r²SCAN", "program": "dft", "known_error": "These runs use's own PAW data, which differ from the ground state's."}, "notes": ["Spin–orbit coupling is left out, which can move the gradients at and beside Ta and Ir. In our tests it moved some heavy elements' by next to nothing, and Bi's in Bi₂Se₃ by over half."], "caution": "Some of these results are doubtful; see the notes after them.", "structure": {"cell": {"a": 2.866, "c": 11.511}, "sites": [["Ta", "1a", 0, 0, 0], ["Ta", "2g", 0, 0, 0.3339], ["Rh", "1d", 0.5, 0.5, 0.5], ["Ir", "2h", 0.5, 0.5, 0.1679]], "relaxed_in": "r²SCAN", "starting_structure": "a calculated one from the Alexandria database"}, "values": {"sites": {"Ir": {"isomer_shift_mm_per_s": 0.93, "quadrupole_splitting_mm_per_s": 0.05}}}, "ground_state": {"method": "r²SCAN", "program": "dft", "energy_above_hull_meV_per_atom": 28, "magnetic_order": "none"}, "notes_on_the_results": {"notes": ["The parameters are for atoms at rest. Velocities are for the γ ray of 73 keV. The splitting has the sign of eQVzz, for the ground level's tabulated quadrupole moment Q of +751 mb (Stone, IAEA, INDC(NDS)-0833, 2021).", "At Ir, a coarser mesh of k-points changes the quadrupole splitting by 0.05 mm/s.", "So its gradient, in 10²¹ V/m², isn't given as a value: Vzz = +0.30 along c and η = 0.", "By Löwdin's projections in the DFT code, Ir's d orbitals hold 7.91 electrons, and dxy + dx²−y² − (dxz + dyz)/2 − dz² is +0.01, with z along the axis of Vzz. These counts move charge from anions to cations, so they compare only between sites with like neighbours, and to about 0.03 electron. A positive imbalance makes Vzz more positive, but uneven p orbitals, which aren't counted, often outweigh it.", "The isomer shift is against Ir metal, from the density at the nucleus by a straight line that is fitted to the measured shifts of 7 sites. So few sites make the known error itself unsure, and five of them are complex ions, which we calculated in salts of our own choice."]}, "run_times": {"this_property": ["r²SCAN single point with electric field gradients (6 atoms, 3,920 k-points): 65 s on 4 vCPUs (Intel Xeon).", "r²SCAN single point with electric field gradients on a coarser k-mesh as a check (6 atoms, 1,936 k-points): 56 s on 4 vCPUs (Intel Xeon).", "r²SCAN single point (6 atoms, 864 k-points): 15 s on 4 vCPUs (AMD EPYC).", "Together these used 9.1 vCPU-minutes."]}}